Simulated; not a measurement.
{"formula": "HgCd2Se3", "space_group": "Cc", "property": "point defect", "of": {"defect": "Se on Cd's site", "site": ["Cd", "4a", 0.4986, 0.083, 0.5007]}, "method": {"name": "r²SCAN+rVV10 supercell at one k-point, searched from several starting structures in PBEsol, corrected for its size, and set against HSE06's band edges", "program": "VASP 6.6.1, with our DFT code for the band edges and the permittivity, and pydefect 0.10.1 for the correction", "known_error": "This sort of defect wasn't checked systematically, but donors' levels deeper than 0.1 eV were 0.4 eV from measured ones on average, and anion vacancies' 0.6 eV; formation energies were 0.5 eV off for Schottky and Frenkel pairs, nearly all in halides, and a like calculation of neutral oxygen vacancies was 0.8 eV off."}, "notes": ["Charges from +4 to 0 were calculated, in a supercell of 48 atoms whose images lie 11.4 Å apart. There, at one mean-value k-point, away from Γ, VASP relaxed 16 defect structures with PBEsol, and then, with r²SCAN+rVV10, the best at each charge that the defect held. A relaxation stops, often at its first step in the second functional, once it is predicted to gain under 4 meV more in the first or 8 meV in the second, and that gain is counted. One that runs out of steps may have up to 50 meV left. The size correction (after Kumagai and Oba) uses a static permittivity of 12.6 to 13.7 by axis, from our DFT code's perturbation theory with r²SCAN. That functional gives this crystal a direct gap of only 0.48 eV, so the permittivity is a rough one, from a coarse k-mesh that avoids the points of high symmetry. Of two sites it is on the one that is lowest at a charge of +4, by 0.01 eV in PBEsol. Its other charges were started only there, and on another site its levels may differ.", "The remaining notes are on the crystal's structure and ground state.", "With spin–orbit coupling a gap in r²SCAN+rVV10 is usually too narrow, so it needn't be nearer the real one than the gap without."], "caution": "Some of these results are doubtful; see the notes after them.", "structure": {"cell": {"a": 7.488, "b": 12.97, "c": 7.495, "beta": 109.52}, "sites": [["Hg", "4a", 0, 0.0839, 0], ["Cd", "4a", 0.0005, 0.25, 0.5007], ["Cd", "4a", 0.4986, 0.083, 0.5007], ["Se", "4a", 0.3732, 0.4159, 0.1234], ["Se", "4a", 0.3744, 0.2486, 0.627], ["Se", "4a", 0.3773, 0.0836, 0.127]], "relaxed_in": "r²SCAN+rVV10", "starting_structure": "a calculated one from the Alexandria database"}, "values": {"host_band_gap_eV": 0.94, "stable_charges": [2, 1, 0], "further_charges_may_be_stable": true, "transition_levels": [{"charges": "+2/+1", "above_valence_band_eV": 0.16, "below_conduction_band_eV": 0.77}, {"charges": "+1/0", "above_valence_band_eV": 0.43, "below_conduction_band_eV": 0.5}], "formation_energy_with_fermi_level_at_valence_band_top_eV": {"+2": 0.92, "+1": 1.08, "0": 1.51}, "formation_energy_with_fermi_level_in_mid_gap_eV": 1.51, "growth_for_these_energies": {"favours_the_defect": "most", "chemical_potentials_from_elements_at_0_K_eV": {"Se": 0.0, "Cd": -1.45}, "in_equilibrium_with": ["the phases into which the crystal would decompose, in its place", "elemental Se", "solid HgSe from the Materials Project"]}, "opposite_growth": {"chemical_potentials_from_elements_at_0_K_eV": {"Se": -0.51, "Cd": -0.95}, "in_equilibrium_with": ["the phases into which the crystal would decompose, in its place", "elemental Hg", "solid CdSe from the Materials Project"], "adds_to_formation_energy_eV": 1.01}, "unpaired_electrons": {"+2": 0, "+1": 1, "0": 0}, "capture_of_a_carrier": {"charge_before": 1, "captures": "electron", "zero_phonon_line_eV": 0.5, "relaxation_energy_eV": 0.46, "mean_phonon_energy_meV": 18, "huang_rhys_factor": null, "classical_barrier_to_nonradiative_capture_eV": 0.0, "emission_peak_if_radiative_eV": null, "emission_width_at_300_K_eV": null}}, "ground_state": {"method": "r²SCAN+rVV10", "program": "our DFT code", "energy_above_hull_meV_per_atom": 12, "magnetic_order": "none"}, "notes_on_the_results": {"notes": ["Aligned by the mean electrostatic potential, HSE06's valence-band top lies 0.25 eV below r²SCAN+rVV10's, and its conduction-band bottom 0.26 eV above r²SCAN+rVV10's, whose gap is 0.42 eV with the supercell's settings. These values leave out spin–orbit coupling, which narrows the ground state's gap by 0.10 eV. Unless it is said below, a deep level stays put while those edges move, so its depth changes by that edge's shift.", "At a charge of +2, it has 4 Se at 2.54 to 2.63 Å, where Cd had 4 Se at 2.64 Å. At a charge of +1, with one unpaired electron and 75% of the atoms' spin on two Se, it has 3 Se at 2.52 to 2.59 Å, where Cd had 4 Se at 2.64 Å (of which 1 Se is now 3.08 Å away), and lies 0.6 Å off the site. At a charge of 0, it has 3 Se at 2.56 to 2.60 Å, where Cd had 4 Se at 2.64 Å (of which 1 Se is now 3.41 Å away), and lies 1.0 Å off the site.", "These energies put the crystal 12 meV per atom above its competing phases of other formulas, which is within the functional's error, so it is taken as level with them, which narrows the chemical potentials' range or fixes them.", "At a charge of +1 the defect can capture an electron from the conduction-band bottom, which frees 0.50 eV. The atoms then move, by 13.7 amu^½ Å in mass-weighted distance, and give 0.46 eV to phonons, so the emission peaks at 0.05 eV. Of that relaxation, 0.10 eV is the correction for the cell's size, mostly for the ions' polarisation beyond it. The motion and its forces are only those within the cell. By the forces that set off that motion, the phonons' mean energy is 18 meV, and so the Huang–Rhys factor is 26. That makes the band 0.21 eV wide at half its height in the cold, and 0.37 eV at 300 K. The two states' parabolas cross 0.00 eV up, which is the classical barrier to capture without light. Any error in HSE06's gap passes into these energies. Stiff modes rule the phonons' mean energy, and far softer ones the atoms' motion, so that Huang–Rhys factor can't be trusted. By these energies so much of what the capture frees goes to phonons that it would hardly give light, so its peak and width are only for information. In our tests in GaN, this method's emission peaks were 0.15 to 0.9 eV too low.", "No run was made at a negative charge, since the search stops where PBEsol shows no level of the defect's own for more electrons, so such a state isn't ruled out. That near the valence-band top, and at so high a charge, (+2/+1) may not lie in the gap at all, given the error of the correction for the cell's size. Not every starting structure settled in the search for a distortion that traps an electron at a charge of +2, so a lower state at a charge of +1 may have been missed.", "These further numbers aren't settled. At a charge of +1 the search for a trapped electron found one that is bound by 0.61 eV, but its level reached the gap's other edge, where this method can't follow it. The distortion that traps the electron costs 0.32 eV, so that its light would peak at 0.01 eV.", "The level (+2/+1) lies inside r²SCAN's own valence band, and would leave the gap if it moved with that edge to HSE06's. Places off the site weren't searched at a charge of +4, and so small an ion may lie lower at one. Only the nearest neighbours are listed, so longer bonds may be left out.", "The remaining notes are on the crystal's structure and ground state.", "In r²SCAN+rVV10, a gap as narrow as this crystal's is often half the real one, or less."]}, "run_times": {"this_property": ["Our DFT code, r²SCAN single point, 2 runs (12 atoms): 16 s (3×3×3 k-mesh) and 46 s (5×5×5 k-mesh) on 4 vCPUs (AMD EPYC).", "Our DFT code, r²SCAN single point with band energies (12 atoms, 84 k-points, bands at 136 k-points): 34 s on 16 vCPUs (AMD EPYC).", "Our DFT code, r²SCAN single point with band energies, 2 runs (12 atoms): 28 s (63 k-points, bands at 4 k-points) and 34 s (84 k-points, bands at 5 k-points) on 4 vCPUs (AMD EPYC).", "Our DFT code, HSE06 single point (12 atoms, 60 k-points): 2.1 min on 32 vCPUs (AMD EPYC).", "Our DFT code, r²SCAN DFPT permittivity and Born charges with their ground state (12 atoms, 3×3×3 k-mesh): 4.6 min on 16 vCPUs (AMD EPYC).", "Our DFT code, r²SCAN DFPT Γ-point phonons with their ground state (12 atoms, 3×3×3 k-mesh): 34 min on 16 vCPUs (AMD EPYC).", "pydefect, finite-size charge corrections, 22 runs: 2 to 3 s each on 4 vCPUs, summing to 51 s.", "Its runs, timed or not, include those on the perfect crystal, and any on an element, but not those behind its hull of competing phases."]}}